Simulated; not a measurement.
{"formula": "Sr3CaAu", "space_group": "Cm", "property": "magnetic ground state among collinear orders", "method": {"name": "r²SCAN", "program": "our DFT code", "known_error": "On metals with no moment on V to Ni or in an f shell in our tests, it told rightly whether a magnet has a net moment or is an antiferromagnet in 4 of 7, gave moments to 7 of 18 that have no magnetic order, and made weak magnets' moments several times too large. Its competing phases and elements may have used any of our builds. Put on one zero, their energies agreed within 0.13 meV per atom in nine of ten, but about one magnetic run in fifty ended in another state."}, "notes": ["The moments are spins alone, and a site's is that within a sphere whose radius is about 0.4 of its atom's shortest bond.", "A label such as Sr1 counts that element's sites, in the structure's order.", "The values with spin–orbit coupling rest on a further run, with no atom moved and the spins started along c. All the others leave it out.", "r²SCAN can give a metal moments that are too large, or that the real one lacks, and can choose the wrong order."], "caution": "Some of these results are doubtful; see the notes after them.", "structure": {"cell": {"a": 13.967, "b": 4.213, "c": 16.278, "beta": 116.95}, "sites": [["Sr", "2a", 0, 0, 0], ["Sr", "2a", 0.0067, 0, 0.6164], ["Sr", "2a", 0.2124, 0, 0.4717], ["Sr", "2a", 0.3265, 0, 0.7416], ["Sr", "2a", 0.6687, 0, 0.8786], ["Sr", "2a", 0.6677, 0, 0.2428], ["Ca", "2a", 0.3505, 0, 0.1313], ["Ca", "2a", 0.46, 0, 0.3849], ["Au", "2a", 0.0026, 0, 0.2671], ["Au", "2a", 0.659, 0, 0.5887]], "relaxed_in": "r²SCAN", "starting_structure": "a calculated one from the Alexandria database"}, "values": {"magnetic_order": "ferromagnetic", "kind_of_order_is_decided_in_this_method": false, "net_moment_μB_per_formula_unit": 0.2, "magnetisation_T": 0.011, "site_moments_μB": {"Sr1": 0.04, "Sr5": 0.04}, "spin_polarisation_at_fermi_level_percent": -2, "with_spin_orbit": {"net_spin_moment_μB_per_formula_unit": 0.05}, "without_it_on_the_same_k_points": {"net_spin_moment_μB_per_formula_unit": 0.06}, "list_of_orders": [{"order": "parallel spins", "energy_meV_per_magnetic_atom": 0}, {"order": "no moments", "energy_meV_per_magnetic_atom": 40}]}, "ground_state": {"method": "r²SCAN", "program": "our DFT code", "energy_above_hull_meV_per_atom": 16}, "repeats": [{"of": "relaxation and ground state", "report": ["VASP relaxed Sr₃CaAu again in r²SCAN, from our DFT code's structure but with its own starting spins, with VASP's own PAW files and energies of the elements. Our DFT code's values are in brackets.", "It has space group Cm, with a = 13.965 Å (13.967 Å), b = 4.204 Å (4.213 Å), c = 16.308 Å (16.278 Å), β = 117.03° (116.95°), and no atom shifted by more than 0.009 Å within the cell.", "Formation energy: −0.361 eV per atom (−0.360).", "Volume: 42.64 Å³ per atom (42.70).", "Gap: 0.00 eV (0.00).", "Net moment: 0.21 μB per formula unit (0.20).", "Largest site moment: 0.04 μB (0.04).", "Magnetism: undecided, since no order with opposed spins was tried. The results here are for parallel spins, which make it ferromagnetic, with a net moment of 0.21 μB per formula unit (μ₀M = 0.012 T). The moments within atomic spheres, whose radii are about 0.4 of each atom's shortest bond and so grow with it, are Sr1 0.04, Sr5 0.04 μB.", "This is the lowest state found from two collinear starts. On the structure relaxed from parallel spins, rougher runs with fewer k-points give the states these energies in meV per magnetic atom: parallel, 0; no moments, +39. With each relaxed and with the full k-points, the best other state lies 49 meV per magnetic atom higher. Most of the moment lies outside the spheres of the atoms that count as magnetic, so these energies aren't couplings between those atoms' spins, and aren't counted as such. The atoms that count as magnetic here are 1/3 of the Sr."], "run_times": {"this_calculation": ["VASP, r²SCAN single point, 2 runs (10 atoms, light settings): 7.1 min (80 k-points) and 23 min (15 k-points, spin-polarised) on 4 vCPUs.", "VASP, r²SCAN single point (10 atoms, 80 k-points, spin-polarised, light settings): 11 min on 16 vCPUs (AMD EPYC).", "The learned potential PET-OMat, finite-difference Hessian to precondition DFT's relaxation, 4 runs (10 atoms): 9 to 14 s each on 4 vCPUs (AMD EPYC), summing to 45 s.", "VASP, r²SCAN relaxation, 3 runs (10 atoms): from 13 min (120 k-points, 3 steps) to 79 min (64 k-points, spin-polarised, 4 steps) on 16 vCPUs, summing to 1.8 h.", "VASP, r²SCAN relaxation (10 atoms, 120 k-points, spin-polarised, 3 steps): 70 min on 32 vCPUs (Intel Xeon).", "VASP, r²SCAN single point with band energies (10 atoms, 120 k-points, bands at 96 k-points, spin-polarised): 80 min on 32 vCPUs (AMD EPYC).", "Together these used 113 vCPU-hours."]}}], "notes_on_the_results": {"notes": ["By their coarse meshes of k-points, the list's energies can be several meV off.", "The polarisation is averaged over about 0.1 eV, and is negative since it favours the minority spin.", "The crystal's relaxation moved far from the starting structure.", "The magnetic order is undecided, since no order with opposed spins was tried. The values are for parallel spins.", "This is the lowest state found from two collinear starts. The list's distances and energies, per magnetic atom, are from rougher runs with fewer k-points, on the structure relaxed from parallel spins. With the two compared states relaxed and with the full k-points, the best other state lies 44 meV per magnetic atom higher. Most of the moment lies outside the spheres of the atoms that count as magnetic, so these energies aren't couplings between those atoms' spins. The atoms that count as magnetic here are 1/3 of the Sr.", "Its states at the Fermi level have no value with spin–orbit coupling, since the ground state and the further runs with it and without it don't all have the same net moment, which may or may not be the coupling's doing."]}}